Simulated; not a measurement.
{"formula": "LaZnAsN", "space_group": "P6_3mc", "property": "magnetic ground state among collinear orders", "method": {"name": "r²SCAN", "program": "dft", "known_error": "On metals with no moment on V to Ni or in an f shell in our tests, it told rightly whether a magnet has a net moment or is an antiferromagnet in 4 of 7, gave moments to 7 of 18 that have no magnetic order, and made weak magnets' moments several times too large. Its competing phases and elements may have used any of our builds. Put on one zero, their energies agreed within 0.13 meV per atom in nine of ten, but about one magnetic run in fifty ended in another state."}, "notes": ["The moments are spins alone, and a site's is that within a sphere whose radius is about 0.4 of its atom's shortest bond."], "caution": "Some of these results are doubtful; see the notes after them.", "structure": {"cell": {"a": 4.02, "c": 11.683}, "sites": [["La", "2b", "1/3", "2/3", 0], ["Zn", "2a", 0, 0, 0.2143], ["As", "2b", "1/3", "2/3", 0.2953], ["N", "2a", 0, 0, 0.049]], "relaxed_in": "r²SCAN", "starting_structure": "a calculated one from the Alexandria database"}, "values": {"magnetic_order": "ferromagnetic", "kind_of_order_is_decided_in_this_method": false, "net_moment_μB_per_formula_unit": 0.37, "magnetisation_T": 0.053, "site_moments_μB": {"As": 0.07, "N": 0.16}, "spin_polarisation_at_fermi_level_percent": -40, "list_of_orders": [{"order": "parallel spins", "energy_meV_per_magnetic_atom": 0}, {"order": "spins opposed in half of the N–N pairs at 5.84 Å", "energy_meV_per_magnetic_atom": 3.9}, {"order": "no moments", "energy_meV_per_magnetic_atom": 12.9}]}, "ground_state": {"method": "r²SCAN", "program": "dft", "energy_above_hull_meV_per_atom": 88}, "notes_on_the_results": {"notes": ["By their coarse meshes of k-points, the list's energies can be several meV off.", "The polarisation is averaged over about 0.1 eV, and is negative since it favours the minority spin.", "The magnetic order is undecided, since the lowest states are too close to rank with confidence. One of them has opposed spins and no net moment, and the values are for another. DFT often gives a metal weak moments that the real one lacks, so this one's may not be real.", "This is the lowest state found from eight collinear starts. The list's distances and energies, per N, are from rougher runs with fewer k-points, on the structure relaxed from parallel spins. With the two compared states relaxed and with the full k-points, the best other state lies 1.8 meV per N higher."]}}